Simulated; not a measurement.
{"formula": "Zn5TeSe4", "space_group": "R3m", "property": "Seebeck coefficient against doping and temperature", "of": {"carriers": "electrons"}, "method": {"name": "Boltzmann equation at a constant relaxation time, on r²SCAN's bands with spin–orbit coupling", "program": "The DFT code and BoltzTraP2 26.3.1", "known_error": "In our tests on 18 doped crystals with gaps under 1 eV in r²SCAN, it missed 76 measured coefficients by 24 μV/K in the median, and nine in ten by under 100. Our checks add no k-points between the lines that a note describes, so a value can occasionally be off by several times what they show, above all where many bands cross near an edge, as in a supercell."}, "notes": ["Each mass is that of one parabolic band with as many electrons and the same conductivity or Seebeck coefficient. Those are of the electrons alone, and count the undoped crystal's own among them.", "The values without an axis are for grains of all orientations side by side.", "While one sign of carrier conducts, the coefficient depends on how the relaxation time changes with energy, and not on its length. The second set of values has scattering in proportion to the density of states, which in doped crystals missed measurements by more, nearly always falling short, and sometimes had the wrong sign.", "The highest power factor is sought among the dopings of 10¹⁷ to 10²¹ per cm³ that give the coefficient the carriers' own sign, and leave the Fermi level within 0.5 eV of the gap.", "Doping only moves the Fermi level in the static crystal's bands, which is crude at 10²¹ per cm³. Phonon drag and polarons are left out, and whether the crystal can be so doped or so heated isn't calculated.", "The remaining notes are on the crystal's structure and ground state.", "With spin–orbit coupling a gap in r²SCAN is usually too narrow, so it needn't be nearer the real one than the gap without."], "caution": "Some of these results are doubtful; see the notes after them.", "structure": {"cell": {"a": 4.072, "c": 49.845}, "sites": [["Zn", "3a", 0, 0, 0], ["Zn", "3a", 0, 0, 0.1946], ["Zn", "3a", 0, 0, 0.398], ["Zn", "3a", 0, 0, 0.593], ["Zn", "3a", 0, 0, 0.7963], ["Te", "3a", 0, 0, 0.6459], ["Se", "3a", 0, 0, 0.049], ["Se", "3a", 0, 0, 0.2439], ["Se", "3a", 0, 0, 0.4473], ["Se", "3a", 0, 0, 0.8456]], "relaxed_in": "r²SCAN", "starting_structure": "a calculated one from the Alexandria database"}, "values": {"net_doping_per_cm3": [1e+18, 1e+19, 1e+20, 1e+21], "seebeck_coefficient_microvolt_per_K": {"300 K": [-230, -80, -22, null], "600 K": [-320, -144, -44, null], "900 K": [-364, -192, -65, null]}, "seebeck_coefficient_with_scattering_by_density_of_states_microvolt_per_K": {"300 K": [-183, -46, -4, null], "600 K": [-265, -94, -10, null], "900 K": [-312, -133, -18, null]}, "seebeck_coefficient_by_axis_microvolt_per_K": {"a": {"300 K": [-230, -81, -23, null], "600 K": [-320, -144, -46, null], "900 K": [-359, -193, -69, null]}, "c": {"300 K": [-230, -80, -21, null], "600 K": [-320, -143, -39, null], "900 K": [-373, -190, -57, null]}}, "conductivity_over_relaxation_time_1e18_per_ohm_m_s": {"300 K": [0.21, 1.9, 13, null], "600 K": [0.2, 1.8, 13, null], "900 K": [0.19, 1.7, 12, null]}, "conductivity_over_relaxation_time_by_axis_1e18_per_ohm_m_s": {"a": {"300 K": [0.21, 1.9, 13, null], "600 K": [0.2, 1.8, 13, null], "900 K": [0.19, 1.7, 13, null]}, "c": {"300 K": [0.21, 1.9, 13, null], "600 K": [0.19, 1.8, 12, null], "900 K": [0.18, 1.7, 12, null]}}, "undoped_seebeck_coefficient_microvolt_per_K": {"600 K": -314, "900 K": -239}, "undoped_seebeck_coefficient_with_scattering_by_density_of_states_microvolt_per_K": {"600 K": -586, "900 K": -404}, "undoped_seebeck_coefficient_by_axis_microvolt_per_K": {"a": {"600 K": -182, "900 K": -145}, "c": {"600 K": -714, "900 K": -521}}, "undoped_conductivity_over_relaxation_time_1e18_per_ohm_m_s": {"600 K": 0.0026, "900 K": 0.043}, "undoped_conductivity_over_relaxation_time_by_axis_1e18_per_ohm_m_s": {"a": {"600 K": 0.003, "900 K": 0.048}, "c": {"600 K": 0.0019, "900 K": 0.032}}, "undoped_carriers_of_each_sign_per_cm3": {"600 K": 9900000000000000.0, "900 K": 1.8e+17}, "fermi_level_above_the_conduction_band_bottom_eV": {"300 K": [0.01, 0.12, 0.47, null], "600 K": [-0.06, 0.1, 0.47, null], "900 K": [-0.14, 0.07, 0.45, null]}, "conductivity_mass_in_electron_masses": {"300 K": [0.13, 0.15, 0.21, null], "600 K": [0.14, 0.15, 0.22, null], "900 K": [0.16, 0.17, 0.23, null]}, "seebeck_mass_in_electron_masses": {"300 K": [0.12, 0.13, 0.16, null], "600 K": [0.13, 0.13, 0.16, null], "900 K": [0.13, 0.14, 0.16, null]}, "highest_power_factor_over_relaxation_time_1e10_W_per_m_K2_s": {"300 K": 1.4, "600 K": 3.8, "900 K": 6.8}, "doping_at_that_power_factor_per_cm3": {"300 K": 4e+18, "600 K": 1e+19, "900 K": 2e+19}, "seebeck_coefficient_at_that_power_factor_microvolt_per_K": {"300 K": -135, "600 K": -134, "900 K": -137}, "gap_of_these_bands_eV": 0.72}, "ground_state": {"method": "r²SCAN", "program": "dft", "energy_above_hull_meV_per_atom": 20, "magnetic_order": "none"}, "notes_on_the_results": {"notes": ["The undoped crystal's own electrons and holes change the coefficient by 10 μV/K or more up to 10¹⁸ per cm³ at 900 K, and the second set's often at heavier doping and lower temperature too. Those values hang on the gap, and on giving electrons and holes the same relaxation time. r²SCAN usually makes a gap too narrow. HSE06 gives these bands a gap of 1.17 eV.", "The bands have a gap of 0.72 eV, against a gap of 0.98 eV without spin–orbit coupling.", "The sums count the calculated bands' states within 1.2 eV of the band edges, with BoltzTraP2's limit on the Fermi function's argument (fd._FD_XMAX) set to 60. For the second set, our script finds the mean squared velocity at each energy in bins of 0.005 meV, on up to eight randomly shifted k-meshes.", "BoltzTraP2 interpolated the bands from 312 k-points that symmetry leaves distinct, and misses further points near the edges by about 1 meV. The crystal's lattice planes lie up to 16.6 Å apart, so each k-point near a band edge was put on a line of 16 across the zone, at right angles to those planes. As a check, the sums were repeated with lines of half as many, and with a Fourier series that is smoother from one line to the next, each time with other random shifts. That changes the given tables of Seebeck coefficients and conductivities by 1% or less, with a coefficient's size taken as at least 86 μV/K and at most 500.", "The undoped values hang on the gap, and the coefficient above all on the assumption that electrons and holes have the same relaxation time. At 600 K they hold only for a perfect crystal, since a real one's defects can outnumber so few carriers. At 300 K so few carriers cross the gap that they aren't given.", "A null Seebeck coefficient at one doping is where the Fermi level would lie over 0.5 eV beyond the gap, which wasn't calculated.", "The remaining notes are on the crystal's structure and ground state.", "Without spin–orbit coupling, a narrow gap in r²SCAN of a compound of Sb, Te, Hg or Tl can be too wide as well as too narrow."]}, "run_times": {"this_property": ["r²SCAN+SOC single point with band energies, 4 runs (10 atoms, 100 k-points): from 12 s (bands at 3 k-points) to 24 s (bands at 36 k-points) on 16 vCPUs (AMD EPYC), summing to 77 s.", "r²SCAN+SOC single point with band energies, 2 runs (10 atoms, 100 k-points, bands at 126 k-points): 6.7 to 6.8 min each on 4 vCPUs (Intel Xeon).", "BoltzTraP2, band interpolation and Boltzmann transport, 3 runs (10 atoms, 16 bands): from 25 s (168 irreducible k-points) to 26 s (312 irreducible k-points) on 4 vCPUs (AMD EPYC), summing to 77 s.", "Together these used 79 vCPU-minutes."]}}